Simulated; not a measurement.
{"formula": "ZnNbF6", "space_group": "P-1", "property": "a calculation that gave no result", "of": {"calculation": "magnetocrystalline anisotropy", "settings": {"functional": "r2SCAN", "self-consistent": false}}, "method": {"name": "magnetocrystalline anisotropy, for the crystal as relaxed in r²SCAN", "program": "dft"}, "notes": ["The remaining notes are on the crystal's structure and ground state.", "r²SCAN can choose the wrong magnetic order, or give one to a crystal that really has none."], "caution": "The crystal's structure or ground state is in some doubt; see the notes after the results.", "structure": {"cell": {"a": 5.103, "b": 5.169, "c": 5.459, "alpha": 63.91, "beta": 64.58, "gamma": 61.88}, "sites": [["Zn", "1a", 0, 0, 0], ["Nb", "1h", 0.5, 0.5, 0.5], ["F", "2i", 0.1434, 0.3682, 0.7448], ["F", "2i", 0.2515, 0.8767, 0.2556], ["F", "2i", 0.363, 0.7434, 0.7594]], "relaxed_in": "r²SCAN", "starting_structure": "a calculated one from the Alexandria database"}, "ground_state": {"method": "r²SCAN", "program": "dft", "energy_above_hull_meV_per_atom": 20, "magnetic_order": "ferromagnetic", "kind_of_order_is_decided_in_this_method": false}, "notes_on_the_results": {"notes": ["The anisotropy is not settled, since second variation couldn't be solved, and self-consistent runs alone aren't made for an order of so low a symmetry. The finest k-mesh has 150 points, with a smearing of 0.05 eV.", "The remaining notes are on the crystal's structure and ground state.", "The crystal's relaxation began in space group R-3 with 8 atoms in the primitive cell, and didn't keep that symmetry.", "The magnetic order is undecided, since the lowest states are too close to rank with confidence.", "Without a U, the gap in r²SCAN of a compound with moments on an open d shell can be several times too narrow."]}, "run_times": {"this_calculation": ["r²SCAN single point with force-theorem magnetic anisotropy, stopped by an error (8 atoms, 150 k-points, spin-polarised): 24 s on 16 vCPUs (AMD EPYC).", "r²SCAN single point (8 atoms, 150 k-points, spin-polarised): 41 s on 4 vCPUs (AMD EPYC).", "pymatgen, Ewald sums of magnetic dipoles: 1 s on 4 vCPUs (AMD EPYC).", "Together these used 9.2 vCPU-minutes."]}}